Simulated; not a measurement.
{"material": "amorphous SiO₂/largely crystalline HfO₂ with an oxide layer of 75% Ta and 25% V", "family": "dipole layers between amorphous silica and largely crystalline hafnia", "design": {"dopant": "Ta", "codopant": "V", "share": 25}, "added_cations_1e14_per_cm2": {"Ta": 5.44, "V": 1.81}, "method": "Learned potentials made this structure. NEP89 quenched the two films, and PET-MAD relaxed them, and then, with every mass set to 25 u, melted the middle of the stack at 5000 K, held it at 3200 K for 4.5 ps, cooled it to 1400 K in 9 ps and then to 100 K, and relaxed it. r²SCAN at 500 eV (PAW, Γ point, dipole correction) then relaxed it for up to 12 steps, towards 0.12 eV/Å. Atoms tagged 0 stayed where the potentials put them, and those tagged 2 moved as one body. The undoped stacks' and crystalline oxides' values were calculated beforehand in the DFT code, with the same PAW files. A threshold shift is the vacuum step of a blank, which is the same stack with a layer of HfO₂, less this stack's.", "check_against_measurements": "This method missed its check: for six elements, differences between mean shifts were 0.32 V off, where 0.25 was allowed and predicting no change gives 0.44. That supports a large change's direction, and not its size. The other quantities are unchecked. No measured shift was compared for V.", "limits": "There is no silicon channel, gate metal or fixed charge, and the layer was put at the interface by hand. The potentials have no explicit long-range electrostatics. PET-MAD's energies favour large dipoles more than r²SCAN's do, so it probably exaggerates differences between layers. The slab's free faces can set its gap. The melt's height is fixed by an assumed volume for each oxide, which the added thickness mostly repeats.", "note": "This is one small glass. Its step scatters from glass to glass by 0.6 to 1.2 V, depending on the layer, so only the mean of many is a prediction. A state's shares are as the DFT code divides it among the atoms, and another division would give other shares.", "zero_of_the_shifts": "The blank only adds HfO₂ to HfO₂, which should shift nothing, yet its vacuum step lies 0.26 ± 0.05 V from that of the stack with no layer, for an unknown cause. So the zero of these shifts is unsure by about that much, and those from the blank were mostly more negative than the measured ones. This layer's mean shift is negative from the blank and positive from the stack with no layer, so the calculation doesn't show which way it moves a threshold.", "threshold_shift_of_all_cells_V": {"mean": -0.199, "standard_error": 0.051, "cells": 126, "mean_from_the_stack_with_no_layer": 0.058}, "r2SCAN": {"vacuum_step_hafnia_less_silica_eV": -1.523, "slab_gap_eV": 2.568, "highest_filled_state_shares": {"O": 0.95, "Si": 0.0, "Hf": 0.03, "Ta": 0.02, "V": 0.0}, "lowest_empty_state_shares": {"O": 0.23, "Si": 0.0, "Hf": 0.01, "Ta": 0.03, "V": 0.73}, "threshold_shift_V": -0.401, "largest_force_left_eV_per_angstrom": 0.114, "dopants": {"Ta": {"effective_coordination_number": 4.82, "oxygen_bond_angstrom": 1.929, "share_of_its_oxygens_on_Si": 0.41, "share_of_its_oxygens_on_Hf": 0.33}, "V": {"effective_coordination_number": 3.66, "oxygen_bond_angstrom": 1.717, "share_of_its_oxygens_on_Si": 0.12, "share_of_its_oxygens_on_Hf": 0.38}}, "Si_O_Si_bridges": 42, "oxygens_on_one_Si": 12, "O_O_bonds": 0}, "structure_from_the_learned_potentials": {"cell_angstrom": [10.5, 10.5, 30.0], "elements": "O O O O O Si O Si O O O O Si O Si O Si O Si O O O O Si O Si Si Si O Si O O O Si O Si Si O Si Si O O Si O O Si O Si O O O O O O O Si Si O O O O Si O O O O O O Si O O Si O O O O Hf O Hf Hf Hf Hf O O O O O O O Hf O O O O O O Hf O Hf Hf O O O O O O Hf O O O O Hf O Hf O O O Hf O Hf O O O O Hf O O O O O Hf Hf Hf O O Hf Hf O O Hf O Hf Hf Hf O O Ta Ta Ta O O O V O O O O Ta O Ta O O O O V O O O O O Ta O", "tags": "1110100010101001100111111110100100011111110100100011001110100000010000101121112222212122212111212212111121221121212122222211221222121111121121121111111111111111111111111111", "positions_angstrom": [[3.992, 1.688, 10.532], [2.557, 7.779, 10.158], [6.722, 8.737, 11.903], [7.817, 4.798, 8.198], [1.498, 5.381, 10.194], [1.522, 1.25, 6.447], [5.402, 3.393, 7.941], [4.64, 0.647, 6.578], [9.472, 0.539, 12.182], [2.52, 8.545, 5.627], [4.388, 4.533, 9.997], [1.077, 5.396, 6.928], [4.23, 0.435, 9.546], [9.558, 6.74, 8.159], [8.636, 4.002, 7.042], [9.054, 8.939, 10.724], [2.147, 6.553, 11.12], [3.071, 0.876, 6.333], [10.462, 2.067, 8.8], [5.494, 0.768, 12.459], [1.131, 6.88, 12.336], [7.659, 6.883, 9.936], [5.894, 5.343, 12.219], [0.332, 4.39, 10.76], [9.602, 0.851, 9.479], [3.49, 7.654, 14.675], [6.172, 10.197, 11.423], [1.106, 8.886, 6.344], [4.94, 7.226, 14.05], [4.436, 5.568, 5.946], [0.708, 10.421, 5.884], [0.512, 2.935, 10.07], [4.964, 9.688, 5.944], [10.241, 6.297, 6.74], [1.336, 2.779, 5.841], [9.086, 0.564, 13.755], [4.517, 4.742, 11.6], [3.708, 4.58, 16.487], [2.955, 0.044, 14.423], [8.941, 0.08, 10.728], [3.406, 5.879, 11.913], [9.42, 5.002, 10.26], [2.011, 4.146, 6.474], [3.078, 1.031, 13.109], [1.316, 8.785, 7.971], [4.153, 4.334, 8.426], [4.266, 0.037, 15.436], [5.995, 3.208, 6.416], [0.04, 7.7, 5.962], [4.352, 5.691, 7.567], [0.425, 4.384, 12.393], [0.594, 0.588, 18.986], [7.597, 3.036, 6.311], [9.241, 5.176, 6.072], [2.781, 10.29, 9.362], [4.182, 1.728, 12.155], [7.956, 7.831, 11.226], [9.753, 3.099, 7.783], [8.166, 6.845, 12.503], [5.626, 4.54, 5.552], [3.855, 8.33, 7.866], [4.02, 8.399, 6.236], [4.667, 7.1, 5.5], [5.421, 1.825, 5.812], [1.115, 1.322, 7.992], [5.062, 9.8, 10.337], [2.792, 3.655, 7.827], [5.012, 0.698, 8.162], [2.661, 8.774, 8.888], [3.067, 4.83, 5.432], [4.288, 3.33, 12.391], [8.626, 5.834, 9.127], [4.472, 0.278, 18.582], [9.952, 1.78, 14.33], [2.351, 2.242, 24.567], [3.947, 8.35, 18.756], [4.139, 9.674, 20.414], [5.979, 8.565, 20.325], [7.601, 8.64, 24.14], [2.349, 6.054, 23.045], [0.6, 8.641, 24.143], [0.601, 3.389, 24.142], [7.601, 7.167, 22.752], [9.263, 3.284, 20.621], [0.6, 9.891, 22.558], [0.774, 8.29, 18.792], [0.601, 1.918, 22.752], [5.851, 7.495, 24.566], [0.601, 4.641, 22.559], [5.716, 6.893, 18.966], [9.348, 9.934, 24.513], [2.37, 8.544, 20.758], [2.298, 5.815, 20.957], [0.691, 5.817, 18.912], [9.349, 2.242, 24.566], [9.446, 5.797, 20.917], [4.101, 8.64, 24.143], [7.599, 1.917, 22.752], [5.945, 1.902, 19.118], [5.85, 6.053, 23.044], [7.644, 0.734, 19.019], [4.014, 2.935, 18.855], [3.944, 5.8, 19.029], [2.354, 2.277, 16.997], [2.35, 7.493, 24.568], [9.388, 0.528, 20.904], [5.849, 0.804, 23.042], [9.35, 7.493, 24.567], [5.758, 0.59, 20.87], [2.522, 0.573, 20.742], [4.098, 4.639, 22.561], [0.539, 9.633, 20.337], [7.6, 9.89, 22.556], [2.327, 7.088, 19.356], [4.098, 9.89, 22.559], [5.79, 5.79, 20.88], [2.348, 9.935, 24.516], [2.349, 0.804, 23.043], [0.6, 7.168, 22.753], [9.35, 0.805, 23.041], [5.85, 2.244, 24.567], [5.849, 4.685, 24.518], [2.446, 6.396, 14.6], [9.142, 8.602, 20.01], [7.6, 3.389, 24.143], [4.1, 1.917, 22.753], [7.626, 2.826, 15.715], [4.1, 7.166, 22.756], [7.598, 4.64, 22.559], [2.347, 4.684, 24.519], [7.677, 4.652, 20.433], [9.35, 6.054, 23.043], [7.598, 9.802, 20.473], [7.506, 7.87, 14.877], [5.951, 3.33, 20.506], [2.213, 1.954, 19.201], [4.11, 4.388, 20.457], [9.35, 4.683, 24.516], [7.046, 5.227, 14.923], [9.425, 1.908, 19.105], [5.851, 9.935, 24.515], [0.559, 4.48, 20.481], [9.55, 7.008, 18.621], [4.1, 3.389, 24.143], [0.616, 3.121, 18.98], [3.741, 8.09, 16.219], [0.68, 2.228, 15.698], [6.298, 1.541, 15.428], [4.845, 9.428, 17.11], [7.512, 0.759, 14.102], [6.202, 8.258, 17.517], [9.956, 2.02, 17.026], [3.972, 3.053, 16.682], [6.394, 0.104, 16.616], [5.714, 2.538, 17.188], [2.356, 3.304, 20.73], [7.76, 3.384, 18.581], [7.499, 4.46, 16.838], [4.666, 2.547, 15.06], [6.619, 6.428, 13.64], [10.052, 6.686, 14.631], [7.37, 0.47, 10.671], [6.096, 5.394, 17.544], [7.694, 6.368, 19.273], [9.113, 8.111, 15.215], [8.976, 5.484, 17.155], [9.309, 8.169, 16.874], [0.911, 4.033, 15.024], [2.841, 8.975, 13.945], [1.645, 0.603, 15.191], [0.879, 5.631, 13.853], [9.545, 9.621, 14.44]]}, "structure_after_r2SCAN": {"cell_angstrom": [10.5, 10.5, 30.0], "elements": "O O O O O Si O Si O O O O Si O Si O Si O Si O O O O Si O Si Si Si O Si O O O Si O Si Si O Si Si O O Si O O Si O Si O O O O O O O Si Si O O O O Si O O O O O O Si O O Si O O O O Hf O Hf Hf Hf Hf O O O O O O O Hf O O O O O O Hf O Hf Hf O O O O O O Hf O O O O Hf O Hf O O O Hf O Hf O O O O Hf O O O O O Hf Hf Hf O O Hf Hf O O Hf O Hf Hf Hf O O Ta Ta Ta O O O V O O O O Ta O Ta O O O O V O O O O O Ta O", "tags": "1110100010101001100111111110100100011111110100100011001110100000010000101121112222212122212111212212111121221121212122222211221222121111121121121111111111111111111111111111", "positions_angstrom": [[4.074, 1.72, 10.518], [2.631, 7.759, 10.127], [6.793, 8.742, 11.896], [7.817, 4.798, 8.198], [1.514, 5.384, 10.131], [1.522, 1.25, 6.447], [5.402, 3.393, 7.941], [4.64, 0.647, 6.578], [9.825, 0.546, 11.966], [2.52, 8.545, 5.627], [4.419, 4.606, 9.98], [1.077, 5.396, 6.928], [4.271, 0.437, 9.562], [9.558, 6.74, 8.159], [8.636, 4.002, 7.042], [9.088, 8.949, 10.611], [2.173, 6.545, 11.062], [3.071, 0.876, 6.333], [10.462, 2.067, 8.8], [5.591, 0.828, 12.471], [1.172, 6.976, 12.244], [7.642, 6.898, 9.887], [5.949, 5.518, 12.153], [0.351, 4.407, 10.739], [9.55, 0.845, 9.339], [3.644, 7.823, 14.63], [6.259, 10.233, 11.454], [1.106, 8.886, 6.344], [5.094, 7.351, 14.044], [4.436, 5.568, 5.946], [0.708, 10.421, 5.884], [0.491, 2.927, 10.08], [4.964, 9.688, 5.944], [10.241, 6.297, 6.74], [1.336, 2.779, 5.841], [9.514, 0.646, 13.546], [4.598, 4.834, 11.576], [4.247, 4.872, 16.093], [3.186, 0.129, 14.327], [9.036, 0.083, 10.646], [3.381, 5.849, 11.926], [9.43, 5.019, 10.257], [2.011, 4.146, 6.474], [3.163, 1.201, 13.081], [1.316, 8.785, 7.971], [4.153, 4.334, 8.426], [4.576, 0.146, 15.19], [5.995, 3.208, 6.416], [0.04, 7.7, 5.962], [4.352, 5.691, 7.567], [0.494, 4.462, 12.355], [1.172, 0.917, 18.714], [7.597, 3.036, 6.311], [9.241, 5.176, 6.072], [2.824, 10.275, 9.406], [4.31, 1.819, 12.128], [8.008, 7.859, 11.14], [9.753, 3.099, 7.783], [8.323, 6.887, 12.394], [5.626, 4.54, 5.552], [3.855, 8.33, 7.866], [4.02, 8.399, 6.236], [4.667, 7.1, 5.5], [5.421, 1.825, 5.812], [1.115, 1.322, 7.992], [5.156, 9.848, 10.357], [2.792, 3.655, 7.827], [5.012, 0.698, 8.162], [2.661, 8.774, 8.888], [3.067, 4.83, 5.432], [4.459, 3.409, 12.335], [8.626, 5.834, 9.127], [4.901, 0.669, 18.301], [10.453, 1.818, 14.094], [2.901, 2.663, 24.247], [4.45, 8.742, 18.522], [4.654, 10.076, 20.13], [6.515, 8.972, 19.961], [8.151, 9.061, 23.82], [2.899, 6.474, 22.724], [1.15, 9.062, 23.822], [1.151, 3.81, 23.822], [8.151, 7.588, 22.432], [9.797, 3.707, 20.342], [1.15, 10.312, 22.237], [1.243, 8.624, 18.507], [1.151, 2.339, 22.432], [6.402, 7.916, 24.246], [1.151, 5.062, 22.239], [6.226, 7.26, 18.644], [9.898, 10.355, 24.193], [2.875, 8.939, 20.446], [2.842, 6.216, 20.641], [1.269, 6.131, 18.575], [9.9, 2.663, 24.246], [10.018, 6.218, 20.535], [4.651, 9.06, 23.823], [8.15, 2.338, 22.432], [6.489, 2.262, 18.822], [6.4, 6.474, 22.724], [8.168, 1.048, 18.715], [4.55, 3.323, 18.509], [4.449, 6.186, 18.697], [2.866, 2.571, 16.706], [2.9, 7.914, 24.248], [9.927, 0.929, 20.6], [6.399, 1.225, 22.721], [9.9, 7.914, 24.247], [6.296, 0.988, 20.562], [3.093, 0.989, 20.484], [4.648, 5.06, 22.241], [1.058, 9.98, 20.049], [8.15, 10.311, 22.236], [2.838, 7.464, 19.028], [4.648, 10.31, 22.238], [6.296, 6.179, 20.574], [2.898, 10.356, 24.196], [2.9, 1.225, 22.722], [1.151, 7.588, 22.433], [9.9, 1.226, 22.721], [6.4, 2.665, 24.246], [6.4, 5.106, 24.198], [2.55, 6.622, 14.553], [9.686, 8.968, 19.796], [8.15, 3.81, 23.822], [4.65, 2.338, 22.433], [8.21, 3.05, 15.42], [4.65, 7.587, 22.436], [8.148, 5.061, 22.239], [2.897, 5.105, 24.199], [8.175, 5.029, 20.114], [9.901, 6.475, 22.723], [8.128, 10.157, 20.171], [7.744, 8.064, 14.686], [6.466, 3.714, 20.2], [2.769, 2.296, 18.91], [4.642, 4.786, 20.132], [9.9, 5.104, 24.195], [7.276, 5.407, 14.808], [9.95, 2.244, 18.89], [6.401, 10.356, 24.195], [1.118, 4.838, 20.158], [10.077, 7.301, 18.458], [4.65, 3.81, 23.823], [1.145, 3.432, 18.699], [3.873, 8.347, 16.15], [1.102, 2.341, 15.515], [6.828, 1.819, 15.17], [5.165, 9.721, 16.845], [7.941, 0.919, 13.84], [6.515, 8.495, 17.052], [10.371, 2.236, 16.819], [4.483, 3.357, 16.406], [6.747, 0.441, 16.395], [6.284, 2.962, 16.878], [2.914, 3.692, 20.41], [8.258, 3.608, 18.369], [7.96, 4.656, 16.615], [5.131, 2.691, 14.828], [6.767, 6.598, 13.55], [10.181, 6.741, 14.549], [7.483, 0.509, 10.769], [6.638, 5.603, 17.467], [8.183, 6.81, 19.039], [9.357, 8.243, 15.054], [9.426, 5.656, 17.017], [9.57, 8.379, 16.706], [1.291, 4.142, 14.861], [3.064, 9.099, 13.776], [1.971, 0.611, 15.269], [1.054, 5.745, 13.767], [9.902, 9.692, 14.241]]}, "run_times": ["melt and quench of 2 cells with the learned potential PET-MAD, 64 runs (172 atoms): 2,149 to 5,078 s each on 4 vCPUs (AMD EPYC, Intel Xeon).", "r²SCAN relaxation, 128 runs (172 atoms): 144 to 738 s each on 16 vCPUs (AMD EPYC, Intel Xeon).", "HSE06 single point, 4 runs (172 atoms): 580 to 1,245 s each on 16 vCPUs (AMD EPYC, Intel Xeon)."]}